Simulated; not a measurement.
{"formula": "Sr2TiO4", "space_group": "I4/mmm", "property": "the electronic and static permittivities, Born charges and optical vibrations at Γ", "method": {"name": "the dielectric response, starting from the crystal as relaxed in r²SCANh", "program": "our DFT code", "run_in": "r²SCANh", "by_quantity": ["birefringence: r²SCANh, of the electrons alone, at long wavelengths; in size", "refractive index: r²SCANh, of the electrons alone, at long wavelengths"], "in_general": "Perturbation theory gives the electronic permittivity and, except in most magnets, the Born charges. Where it can't take the ground state's functional, another stands in. Harmonic vibrations give the ions' part. Against measurements, r²SCAN's electronic permittivity was typically 5% off (HSE06's 2%), at worst 31% high or 66% low, and the top frequency 3%. Across 120 crystals, r²SCAN's static permittivity was typically 4% off below 20, and 21% above. Our DFT code gives the electrons' response and force constants. A repeat uses VASP. Our own scripts take slopes where runs give only forces or Berry phases, impose symmetry and sum rules, find the modes, and apply Gonze and Lee's formulas.", "caveats": ["Our DFT code calculated the response to a field and the vibrations at Γ by perturbation theory in r²SCANh, for the relaxed crystal. The field's k-mesh was a little too coarse. So the response is corrected by two thirds of the change that r²SCAN shows from that mesh to a converged one, since HSE06's electronic permittivity changed by about that share in our tests."]}, "structure": {"cell": {"a": 3.879, "c": 12.56}, "sites": [["Sr", "4e", 0, 0, 0.3547], ["Ti", "2a", 0, 0, 0], ["O", "4c", 0, 0.5, 0], ["O", "4e", 0, 0, 0.1576]], "relaxed_in": "r²SCANh", "starting_structure": "a measured one from the Crystallography Open Database"}, "values": {"electronic_permittivity": 4.3, "static_permittivity": 55.4, "refractive_index": 2.074, "birefringence": 0.038, "lowest_optical_vibration_at_Γ_in_cm⁻¹": 120, "highest_vibration_at_Γ_without_the_longitudinal_shift_in_cm⁻¹": 575, "highest_vibration_at_Γ_with_the_longitudinal_shift_in_cm⁻¹": 737}, "notes_on_the_results": {"notes": ["Our DFT code calculated the response to a field and the vibrations at Γ by perturbation theory in r²SCANh, for the relaxed crystal. The field's k-mesh was a little too coarse. So the response is corrected by two thirds of the change that r²SCAN shows from that mesh to a converged one, since HSE06's electronic permittivity changed by about that share in our tests. Uncorrected, its mean is 4.29.", "Electronic permittivity ε∞, with the ions held: 4.35 in the plane of a and b and 4.19 along c, with a mean of 4.30. Well below the gap and above the vibrations, the mean gives a refractive index of 2.074, and the birefringence is 0.038, with the lower index for a field along c.", "Born charges in e, as means over directions: Sr +2.46, Ti +6.19 (principal values +5.15, +6.71 and +6.71), O1 −2.96 (principal values −5.35, −1.98 and −1.53), O2 −2.60 (principal values −3.70, −2.05 and −2.05).", "Static permittivity, with the ions free and the cell held: 73.9 in the plane of a and b and 18.3 along c, with a mean of 55.4. Of the 51.1 that the ions add to the mean, 37.8 comes from the vibration at 140 cm⁻¹ (kinetic energy 78% O and 20% Sr) and 6.90 from that at 192 cm⁻¹ (82% Ti and 17% Sr). The polar vibrations' mean frequency, weighted by what each adds and taken over inverse squares, is 152 cm⁻¹.", "Optical vibrations at Γ, without the longitudinal shift, in cm⁻¹: 120 (×2), 140* (×2), 192* (×2), 206, 218*, 249* (×2), 284 (×2), 318, 352*, 499*, 552* (×2), 575. Those marked * are infrared-active. The lowest one's kinetic energy is 99% Sr, and the highest one's 99% O. With the field that a long polar wave brings, the highest frequency in any direction is 737 cm⁻¹, and that vibration's kinetic energy is 81% O and 17% Ti."]}, "run_times": {"this_calculation": ["Our DFT code, r²SCANh DFPT Γ-point phonons with their ground state (7 atoms, 147 k-points): 15 min on 16 vCPUs (Intel Xeon).", "Our DFT code, r²SCANh single point (7 atoms, 75 k-points): 9 s on 16 vCPUs (Intel Xeon).", "Our DFT code, r²SCANh DFPT permittivity and Born charges with their ground state (7 atoms, 75 k-points): 2.1 min on 16 vCPUs (Intel Xeon).", "Our DFT code, r²SCAN DFPT permittivity and Born charges with their ground state, 2 runs (7 atoms): 39 s (75 k-points) and 3.5 min (147 k-points, 256-point k-mesh for the field's response in a reduced basis) on 4 vCPUs (Intel Xeon).", "Together these used 5.0 vCPU-hours."]}}